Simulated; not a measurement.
{"formula": "Mg4Mo2O9", "space_group": "C2/c", "property": "refractive index and optical absorption", "method": {"name": "r²SCAN+U by independent particles, moved to HSE06's gap, without excitons, local fields, phonons or spin–orbit coupling", "program": "dft", "known_error": "We have no test on magnets, and in our tests on 54 other crystals with direct gaps over 1.2 eV, it missed the refractive index measured below the gap by 3% on average."}, "notes": ["Those differ slightly, which adds to the error of any difference between the runs, and can by itself fail a check.", "In a magnet one shift for all transitions is crude, and those within an ion's own shell, which colour many such crystals, are missing.", "The onsets share the error of HSE06's gap. In our one test on a magnet of a 4d or 5d metal HSE06's gap was about 2 eV wider than the measured one, and in 44 magnetic insulators of 3d metals it missed by 0.7 eV on average.", "Coordinates of k are in the reciprocal axes of the conventional cell.", "The remaining notes are on the crystal's structure and ground state.", "The gap in r²SCAN+U may be too narrow, but a U on Mo or W can also open a gap in a crystal that is really a metal.", "r²SCAN+U can choose the wrong magnetic order, or give one to a crystal that really has none.", "A U can give moments to a compound with one d electron that really has none, as it does the metal SrVO₃, and VO₂, whose ions really pair."], "caution": "Some of these results are doubtful; see the notes after them.", "values": {"refractive_index_at_long_wavelengths": 2.14, "electronic_permittivity": 4.57, "refractive_index_at_589_nm": 2.28, "refractive_index_at_589_nm_by_polarisation": {"along b": 2.14, "at 28° from a": 2.25, "at 29° from c": 2.46}, "birefringence_at_long_wavelengths": 0.079, "birefringence_at_589_nm": 0.322, "abbe_number": null, "onset_of_direct_absorption_at_1_per_μm_eV": 1.91, "onset_above_band_gap_eV": 0.08, "onset_of_direct_absorption_at_10_per_μm_eV": 2.09, "direct_absorption_at_589_nm_per_μm": 11, "efficiency_of_an_ideal_solar_cell_0.5_μm_thick_by_direct_absorption_percent": 17.6}, "structure": {"cell": {"a": 8.921, "b": 5.126, "c": 13.959, "beta": 90.92}, "sites": [["Mg", "8f", 0.1617, 0.0063, 0.4821], ["Mg", "8f", 0.1657, 0.0009, 0.6895], ["Mo", "8f", 0.0011, 0.4944, 0.644], ["O", "4e", 0, 0.7945, 0.25], ["O", "8f", 0.0233, 0.1686, 0.082], ["O", "8f", 0.1429, 0.3561, 0.2488], ["O", "8f", 0.1661, 0.3187, 0.5863], ["O", "8f", 0.1669, 0.3619, 0.9134]], "relaxed_in": "r²SCAN+U (U = 2.7 eV on Mo)", "starting_structure": "a calculated one from the Alexandria database"}, "ground_state": {"method": "r²SCAN+U", "program": "dft", "energy_above_hull_meV_per_atom": 41, "magnetic_order": "ferromagnetic"}, "notes_on_the_results": {"notes": ["Every transition is moved up by 0.41 eV, which makes the least direct gap 1.91 eV, as in HSE06. The band gap in HSE06 is 1.83 eV, and without phonons nothing is absorbed between the two.", "The transition across r²SCAN+U's least direct gap, at a point near k = (0.28, 0.29, 0.46), is weak: its Kane energy 2|p|²/m is 0.07 eV, as a mean over polarisations. No transition at that point up to 3.0 eV higher has a mean Kane energy of 1 eV.", "The polarisations' onsets lie close together: their spread, from where one reaches 1 per μm to where all do, is 0.04 eV.", "Up to 9 eV, the mean ε₂, smoothed, has peaks of 1.6 at 2.1 eV, 4.4 at 5.0 eV and 6.9 at 8.3 eV.", "Light of 589 nm lies above the direct gap, so the index there is the real part of a complex one, which we haven't tested and which can change fast with the wavelength. The mean index doesn't rise from 656 nm to 486, where it is 2.49 and 2.01, so it has no Abbe number.", "Sunlight (AM1.5G) offers 18.8 mA/cm² above the band gap of 1.83 eV, of which a film 500 nm thick on a mirror, with no reflection at its front, absorbs 12.6 by direct transitions. With only the radiative loss of a perfect absorber with that gap, a film's efficiency would be 17.6%.", "HSE06 can hold up moments and open a false gap in a compound of a 4d or 5d metal that is really a metal, as many ruthenates and molybdates are.", "The remaining notes are on the crystal's structure and ground state.", "A U works against bonds between atoms of Mo or W, and favours moments in their place: in our tests with r²SCAN, it removed the pairs of MoO₂'s measured structure, and took the real La₂Mo₂O₇ from 9 to 67 meV per atom above the hull. Here such atoms have moments and lie near enough to bond, so those moments, the structure and any gap may be false, and the crystal may seem more stable than it is."]}, "run_times": {"this_property": ["HSE06 single point with band energies (30 atoms, 30 k-points, bands at 7 k-points, spin-polarised): 85 s on 16 vCPUs (AMD EPYC).", "PBEsol+U single point, 2 runs (30 atoms, 9 k-points, spin-polarised): 9 to 12 s each on 4 vCPUs (AMD EPYC).", "PBEsol+U search for the lowest filling of the orbitals (30 atoms, 9 k-points, spin-polarised, light settings): 1.8 min on 4 vCPUs (AMD EPYC).", "HSE06 single point with band energies (30 atoms, 30 k-points, bands at 7 k-points, spin-polarised): 8.4 min on 16 vCPUs (AMD EPYC).", "r²SCAN+U single point with independent-particle optics, 2 runs (30 atoms, 144 k-points, spin-polarised): 79 s (1 k-point for the optics, 60 empty bands) and 22 min (96 empty bands) on 16 vCPUs (AMD EPYC).", "Together these used 8.9 vCPU-hours."]}}